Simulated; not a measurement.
{"formula": "Pt2Sb", "space_group": "Cmc2_1", "property": "relaxed structure and formation energy", "method": {"name": "r²SCAN", "program": "our DFT code", "known_error": "On compounds other than oxides and halides in our tests, it missed measured formation enthalpies by 0.06 eV per atom and volumes by 1.6% on average. Its competing phases and elements may have used any of our builds. Put on one zero, their energies agreed within 0.13 meV per atom in nine of ten, but about one magnetic run in fifty ended in another state."}, "notes": ["A learned potential took the relaxation's first steps, and DFT finished it. No distortion of lower symmetry was looked for, except any that an order of spins or orbitals brings, so the crystal may be unstable against one.", "The values with spin–orbit coupling rest on a further run, with no atom moved. All the others leave it out. In our tests on six compounds, our DFT code and VASP differed by 0.01 eV per atom on average in the coupling's effect on the formation energy.", "The hull is built from a list of measured and predicted phases of these elements, in the same method. Most of those were relaxed by a learned potential and then loosely by DFT, which in a few left the potential's cell as it was.", "In our tests the cohesive energies of 22 transition metals missed by 0.4 eV per atom on average, and a compound carries its elements' errors in proportion.", "The states at the Fermi level are averaged over about 0.1 eV.", "A label such as Pt1 counts that element's sites, in the structure's order.", "The formation energy is relative to fcc Pt and rhombohedral Sb."], "values": {"formation_energy_eV_per_atom": -0.281, "energy_above_hull_meV_per_atom": 57, "cohesive_energy_eV_per_atom": 4.92, "band_gap_eV": 0.0, "states_at_fermi_level_per_eV_per_atom": 0.46, "unenhanced_sommerfeld_coefficient_mJ_per_K2_per_mol_of_atoms": 1.09, "density_g_per_cm3": 15.4, "volume_Å3_per_atom": 18.4, "magnetic_order": "none", "formation_energy_with_spin_orbit_eV_per_atom": -0.237, "band_gap_with_spin_orbit_eV": 0.0, "states_at_fermi_level_with_spin_orbit_per_eV_per_atom": 0.49, "dimensions_of_bonding": 3, "is_polar": true, "nearest_neighbours_Å": {"Pt–Sb": 2.65}, "neighbours": {"Pt1": "2 Sb at 2.71 Å and 6 Pt (2 at 2.72, 2 at 2.75 and 2 at 2.90 Å)", "Pt2": "4 Sb (1 at 2.65, 2 at 2.72 and 1 at 2.81 Å) and 4 Pt (2 at 2.72 and 2 at 2.90 Å)", "Sb": "6 Pt at 2.65 to 2.81 Å [octahedron, angles 63 to 101°]"}, "shortest_distances_of_other_pairs_Å": {"Sb–Sb": 3.57}, "lowest_mixture_of_other_formulas": [{"formula": "Pt5Sb2", "space_group": "Cmcm", "share_of_atoms": 0.583, "formation_energy_eV_per_atom": -0.302, "structure_is_by_analogy": true}, {"formula": "Pt3Sb2", "space_group": "R32", "share_of_atoms": 0.417, "formation_energy_eV_per_atom": -0.387, "structure_is_from": "our own calculations"}], "energy_above_that_mixture_meV_per_atom": 57}, "structure": {"cell": {"a": 3.712, "b": 11.09, "c": 5.363}, "sites": [["Pt", "4a", 0, 0.0268, 0], ["Pt", "4a", 0, 0.3636, 0.153], ["Sb", "4a", 0, 0.3155, 0.6684]], "relaxed_in": "r²SCAN", "before_relaxation": {"source": "a calculated one from the Alexandria database", "space_group": "Cmc2_1", "cell": {"a": 3.759, "b": 11.091, "c": 5.408}, "sites": [["Pt", "4a", 0, 0.0276, 0], ["Pt", "4a", 0, 0.3651, 0.1605], ["Sb", "4a", 0, 0.3151, 0.6766]]}}, "notes_on_the_results": {"notes": ["Another structure of this formula, one built by analogy with a form of PtSnSb, in space group Aea2, lies 51 meV per atom below the crystal. That structure has a formation energy of −0.332 eV per atom and 18.9 Å³ per atom, and is listed with 12 atoms in its primitive cell. On its own mesh of k-points, that structure's gap is zero in r²SCAN.", "The relaxed crystal is itself among the listed phases, one from Alexandria.", "No lower state came from starting with parallel spins."]}, "run_times": {"relaxation_and_ground_state": ["The learned potential PET-MAD, first guess at the structure, which DFT may not use (6 atoms): 18 s on 4 vCPUs (Intel Xeon).", "Our DFT code, r²SCAN single point, 5 runs (6 atoms): from 5 s (96 k-points, spin-polarised) to 47 s (900 k-points) on 4 vCPUs, summing to 1.7 min.", "Our DFT code, r²SCAN relaxation, 2 runs (6 atoms): 30 s (360 k-points, 7 steps) and 52 s (900 k-points, 6 steps) on 4 vCPUs (AMD EPYC).", "Our DFT code, r²SCAN single point with band energies (6 atoms, 384 k-points, bands at 320 k-points): 19 s on 4 vCPUs (AMD EPYC 9R45).", "Our DFT code, r²SCAN single point with density of states (6 atoms, 162 k-points, 1,296-point k-mesh for the density of states): 10 s on 4 vCPUs (AMD EPYC 9R45).", "Our DFT code, r²SCAN+SOC single point with density of states (6 atoms, 162 k-points, 1,296-point k-mesh for the density of states): 44 s on 4 vCPUs (AMD EPYC 9R45).", "Together these used 18 vCPU-minutes."]}}